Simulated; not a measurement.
{"property": "core-level binding energies and their shifts (XPS)", "surface": "Si(100)-(2×1), with one H on each dimer atom", "species": "What this step leaves on the surface.", "step": "Ligand exchange on a hydrogen-ended face, on Si(100)-(2×1), with one H on each dimer atom: SiH(NMe₂)₃ binds at Si–H and loses NMe₂ as HNMe₂", "equation": "Si–H* + SiH(NMe₂)₃ → Si–SiH(NMe₂)₂* + HNMe₂", "notation": "A star marks what is bound to the surface. NMe₂ is dimethylamido.", "molecules": ["SiH(NMe₂)₃, tris(dimethylamino)silane (3DMAS)", "HNMe₂, dimethylamine"], "structure_from": "r²SCAN+rVV10 in our DFT code relaxed it, after a search with a learned potential. In that functional the step's energy is +0.15 eV, where a negative one is downhill. That doesn't show that the step occurs, and the product may have lower forms.", "series": ["Core levels after a step on several surfaces: SiH(NMe₂)₃ binds at X–H and loses NMe₂ as HNMe₂, changing the surface", "Core levels after a step on Si(100)-(2×1), with one H on each dimer atom: SiHL₃ binds at Si–H and loses L as HL, changing the ligand L", "Core levels after a step on Si(100)-(2×1), with one H on each dimer atom: a precursor of Si binds at Si–H and loses NMe₂ as HNMe₂, changing the rest of the precursor"], "slab": "The slab was cut from the bulk crystal, with 7 atomic layers and an H-capped back. The lowest 2 layers and their H are held. Here its cell has 57 Si, 36 H, 4 C and 2 N in all, on 1.18 nm², which makes 0.85 of the added species per nm². This is the flat monohydride, whereas a wafer that was last cleaned in HF is rougher and richer in H.", "definition": "A binding energy is the energy that takes one electron out of that atom's core shell, with the other electrons relaxed and the nuclei held, as in the main line of an X-ray photoelectron spectrum (XPS). It counts from the clean face's vacuum level, with the substrate's own lines held where they are on the clean face, as spectra are aligned in practice. A measured spectrum counts from the sample's Fermi level, and so lies several eV lower, so it's the distances between the lines here, the substrate's included, that compare with one. A shift is this line less the other, so that a positive one is a higher binding energy. Its initial-state part is the change in the depth of the shell's Kohn–Sham level without a hole, and its final-state part is the rest, which is negative where the hole is better screened. Satellites, multiplets and vibrations are left out.", "method": "Plane-wave PAW DFT in VASP 6.6.1, in r²SCAN, HSE06 and PBEsol, all on that one structure, with a cutoff of 450 eV, real-space projectors, Gaussian smearing of 0.05 eV, a shifted 2×2 mesh, and the Coulomb kernel cut off across the vacuum. The PAW files are Si_GW, H, C and N_GW. Each energy is the difference of two self-consistent total energies, with and without the hole (ΔSCF). The hole is spherical and has no spin, and the rest of the core is frozen. The runs have no spin. The electron leaves the slab. Our own classical correction turns the thin slab, with a hole in every cell, into a thick solid with one hole. It treats the hole as a charge in a layered dielectric (after Komsa and Pasquarello, Phys. Rev. Lett. 110, 095505, 2013), whose permittivity is the slab's own answer to a field in r²SCAN. With a hole the bands' fillings are held, with few or no empty bands, so VASP's warnings of too few bands and of their order are expected. The energy is minimised until a step gains under 3 meV, or for at most 16 steps (twice, if those still gain over 30), in PBEsol from the ground state's orbitals, and then in each other functional from the last one's. That aims at the state which grows out of the ground state, though where the hole pulls an empty level down, electrons can drift into it. HSE06 took one point of that mesh, plus r²SCAN's change from there to the whole mesh. Charges are Bader's, from critic2, and count the hole's own. They're only a rough guide to a shift, since a hole makes its atom's basin swell, and the border between two atoms of one element moves easily. So a species' gain of Bader electrons overstates what the hole draws from the slab, most of all where its atom is bonded to the surface. A bond here is a distance within about 0.4 Å of the sum of two covalent radii. For H that is 0.3 Å, so a line's fragment may be named without an H that bridges to the surface.", "scale": "The calculation gives only differences, so each functional is made to match one measured line of each element, which no shift depends on: Si 2p3/2 at 107.1 eV in SiH4 gas (our estimate from the 107.3 eV that Ozaki et al., 2016 give for Si 2p, which we take for the doublet's centre); N 1s at 405.52 eV in NH3 gas (as given by Jana and Herbert, 2023); C 1s at 290.84 eV in CH4 gas (as given by Wang and Chong, 2025).", "known_errors": "Our lab check was on bare and ended faces of Si, Ge, diamond and SiC, small organic molecules on Si and Ge, and bare III–V faces. r²SCAN missed 31 measured shifts between two lines of one element in one sample by 0.12 eV on average, or 25% of their mean size (HSE06 by 0.12 eV and PBEsol by 0.14 eV), and by 0.6 at most, and had the right sign in 24 of the 25 of 0.2 eV or more. It missed 6 distances between lines of unlike elements by 0.17 eV on average, or 0.06% (HSE06 by 0.16 eV and PBEsol by 0.24 eV), and by 0.3 at most. In a change of those from one species or surface to another it missed by 0.23 eV, or 25% of the changes' mean size. That met our own marks. It had no case like this one, with such a species on this sort of substrate, so these values' errors may be larger. On the molecules by which we chose the PAW files, r²SCAN's shifts differed on average from those of all-electron PySCF, whose whole core relaxes, by 0.18 eV for Si (7%; 6 molecules; 0.11 eV in the final-state part alone), 0.04 eV for N (1%; 8 molecules; 0.02 eV in the final-state part alone) and 0.05 eV for C (1%; 10 molecules; 0.03 eV in the final-state part alone). In tests on a few insulators and semiconductors, a line moved by 0.03 eV on average and 0.16 at most with the holes twice as far apart, at the same coverage (21 holes, in PBEsol); by 0.03 eV on average and 0.10 at most with a thicker slab (9 holes, in PBEsol); by 0.01 eV on average and 0.08 at most with a finer k-mesh (15 holes, in PBEsol); by 0.03 eV on average and 0.13 at most with a cutoff of 600 eV and exact projectors (9 holes, in r²SCAN). No shift of a surface species from a free molecule was checked against measurements, and such a one also has the error of the face's vacuum level. The lines are for this coverage, and include the field of the species in the other cells. In three PBEsol tests outside metals, a quarter of the coverage moved a line by 0.14 to 0.37 eV, or 14 to 27% of the species' change to the vacuum level. A line also depends on its structure: bonds 0.02 Å shorter moved one molecule's Hf 4f by 0.22 eV.", "substrate": {"about": "Its own lines are of a hole on one atom near the clean slab's middle, which is only 4 Å under its outermost atoms, moved by their initial-state shifts to the mean of that element's atoms there.", "binding_energy_eV": {"Si 2p3/2": {"r²SCAN": 103.85, "HSE06": 103.91, "PBEsol": 103.99}}, "standard_deviation_of_those_atoms'_levels_in_r²SCAN_eV": {"Si": 0.17}, "electronic_permittivity_in_the_slab's_middle_in_r²SCAN": 11.2, "change_of_the_vacuum_level_from_the_clean_face's_in_r²SCAN_eV": -0.45}, "lines": [{"line": "Si 2p3/2", "atom": "Si1", "which_is": "Si in C4H13N2Si, bonded to H and 2 N, and to Si of the surface", "atoms_like_it_with_itself": 1, "bond_lengths_ang": {"H": [1.48], "N": [1.72, 1.72], "surface Si": [2.36]}, "height_over_the_clean_face's_outermost_heavy_atom_ang": 2.4, "binding_energy_eV": {"r²SCAN": 104.98, "HSE06": 105.02, "PBEsol": 104.94}, "shifts": [{"from": "the substrate's own line", "eV": {"r²SCAN": 1.13, "HSE06": 1.1, "PBEsol": 0.95}, "initial-state_part_in_r²SCAN_eV": 0.02, "final-state_part_in_r²SCAN_eV": 1.11}, {"from": "free SiH(NMe2)3's Si bonded to H and 3 N", "eV": {"r²SCAN": -1.18, "HSE06": -1.19, "PBEsol": -1.14}, "initial-state_part_in_r²SCAN_eV": 0.71, "final-state_part_in_r²SCAN_eV": -1.89}], "in_r²SCAN": {"bader_charge_without_and_with_the_hole_e": [2.33, 1.58], "species'_gain_of_bader_electrons_with_the_hole": 0.9, "correction_for_the_hole's_images_already_included_eV": 2.87}}, {"line": "N 1s", "atom": "N2", "which_is": "N in C4H13N2Si, bonded to 2 C and Si", "atoms_like_it_with_itself": 2, "bond_lengths_ang": {"C": [1.45, 1.45], "Si": [1.72]}, "height_over_the_clean_face's_outermost_heavy_atom_ang": 2.8, "binding_energy_eV": {"r²SCAN": 402.9, "HSE06": 402.89, "PBEsol": 403.02}, "shifts": [{"from": "free SiH(NMe2)3's N bonded to 2 C and Si", "eV": {"r²SCAN": -0.85, "HSE06": -0.9, "PBEsol": -0.89}, "initial-state_part_in_r²SCAN_eV": 0.71, "final-state_part_in_r²SCAN_eV": -1.56}], "in_r²SCAN": {"bader_charge_without_and_with_the_hole_e": [-1.56, -1.35], "species'_gain_of_bader_electrons_with_the_hole": 0.52, "correction_for_the_hole's_images_already_included_eV": 3.0}}, {"line": "C 1s", "atom": "C3", "which_is": "C in C4H13N2Si, bonded to 3 H and N", "atoms_like_it_with_itself": 4, "bond_lengths_ang": {"H": [1.09, 1.1, 1.1], "N": [1.45]}, "height_over_the_clean_face's_outermost_heavy_atom_ang": 2.2, "binding_energy_eV": {"r²SCAN": 290.06, "HSE06": 290.05, "PBEsol": 289.98}, "shifts": [{"from": "free SiH(NMe2)3's C bonded to 3 H and N", "eV": {"r²SCAN": -1.07, "HSE06": -1.09, "PBEsol": -1.13}, "initial-state_part_in_r²SCAN_eV": 0.54, "final-state_part_in_r²SCAN_eV": -1.61}], "in_r²SCAN": {"bader_charge_without_and_with_the_hole_e": [0.35, -0.76], "species'_gain_of_bader_electrons_with_the_hole": 0.27, "correction_for_the_hole's_images_already_included_eV": 2.9}}, {"line": "Si 2p3/2", "atom": "Si4", "which_is": "surface Si bonded to 3 Si, and to Si of the species", "atoms_like_it_with_itself": 1, "bond_lengths_ang": {"Si": [2.36, 2.36, 2.42], "species Si": [2.36]}, "height_over_the_clean_face's_outermost_heavy_atom_ang": 0.1, "binding_energy_eV": {"r²SCAN": 103.8, "HSE06": 103.89, "PBEsol": 103.96}, "shifts": [{"from": "the substrate's own line", "eV": {"r²SCAN": -0.05, "HSE06": -0.02, "PBEsol": -0.03}, "initial-state_part_in_r²SCAN_eV": -0.16, "final-state_part_in_r²SCAN_eV": 0.11}], "in_r²SCAN": {"bader_charge_without_and_with_the_hole_e": [0.02, -1.48], "correction_for_the_hole's_images_already_included_eV": 2.54}}], "agreement_of_the_functionals": {"shifts_whose_sign_they_agree_on": 4, "shifts_whose_sign_they_disagree_on": 0, "other_shifts_within_0.1_eV_of_zero_in_one_or_more": 1, "their_mean_span": "0.07 eV, or 8% of the shifts' mean size"}, "clean_face's_top_atoms'_binding_energies_in_r²SCAN_eV": ["Si bonded to H and 3 Si, 0.0 Å deep: 104.12", "Si bonded to 4 Si, 1.2 Å deep: 103.87"], "structure": {"about": "In Å, with z along the outward normal. The atoms with lines are numbered, and the rest of the species and the slab's nearest atoms follow.", "cell_ang": [[10.872, 0.0, 0.0], [0.0, 10.872, 0.0], [0.0, 0.0, 24.0]], "atoms": ["Si1 0.00 0.00 0.00", "N2 0.54 1.59 0.40", "C3 -0.06 2.75 -0.21", "Si4 0.33 -0.32 -2.31", "H 0.88 -0.90 0.79", "C -2.76 0.09 -0.25", "N -1.60 -0.49 0.40", "C -1.94 -1.16 1.64", "H -3.52 -0.67 -0.45", "H -2.48 0.54 -1.21", "H -3.23 0.88 0.35", "H -1.05 -1.61 2.08", "H -2.67 -1.96 1.45", "H -2.38 -0.47 2.37", "C 1.21 1.89 1.65", "H -0.47 2.50 -1.19", "H 0.69 3.54 -0.36", "H -0.87 3.18 0.39", "H 0.52 2.31 2.40", "H 1.66 0.99 2.07", "H 2.00 2.63 1.48", "H -2.77 -2.75 -0.97", "H 2.76 2.79 -0.97", "Si -1.44 -1.25 -3.57", "Si 1.27 1.45 -3.56", "Si 2.04 -2.03 -2.38", "H -5.75 -10.55 -0.97", "H -0.30 -5.11 -0.98", "H -3.06 -7.79 -0.97", "H 2.44 -2.43 -1.00", "Si -4.32 -9.25 -3.59", "Si -1.60 -6.54 -3.59", "Si -3.41 -7.44 -2.38", "Si -2.38 -3.06 -2.37", "Si 3.07 2.39 -2.37", "Si -6.11 -10.18 -2.38", "Si -0.67 -4.75 -2.38", "Si 2.55 0.19 -5.08", "Si -0.17 -2.53 -5.08"]}, "run_times": ["the ground state of a slab in VASP, in PBEsol and then r²SCAN, with its answer to a field (99 atoms): 572 s on 16 vCPUs (AMD EPYC).", "the ground state of a slab in VASP, in PBEsol and then r²SCAN and then HSE06 (99 atoms): 532 s on 16 vCPUs (AMD EPYC).", "a core hole of a slab in VASP, in PBEsol and then r²SCAN, 4 runs (99 atoms): 183 to 387 s each on 16 vCPUs (AMD EPYC, Intel Xeon).", "a core hole of a slab in VASP, in PBEsol and then r²SCAN and then HSE06, 4 runs (99 atoms): 307 to 561 s each on 16 vCPUs (AMD EPYC, Intel Xeon)."]}